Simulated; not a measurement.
{"formula": "Ca2Rh4ZnSn3", "space_group": "P-4m2", "property": "orbital make-up of the electronic states", "method": {"name": "r²SCAN, with Löwdin's projections of the states", "program": "our DFT code", "known_error": "In our tests on 61 crystals, our DFT code and VASP agreed within 0.05 eV on a centre and 1 point on a share nine times in ten, but another choice of orbitals often changes a share by 10 to 60% of itself, and typically moves a centre by 0.1 eV, or by 0.3 for an early metal's d and 0.7 for a metal's p."}, "notes": ["Our DFT code projects the states on free atoms' orbitals, made orthogonal by Löwdin's method, and our own script averages over energy, so counts and shares are approximate.", "A shell's centre is the mean energy of the middle 80% of its filled states, over all its element's atoms, and its marks are the means around their 10% and 90% points. Its count includes its share of the bonds, so a formally empty shell has one too.", "In our tests against measurement (in arXiv:1505.05245 and arXiv:2007.11150), r²SCAN put the d states of Zn and Cd 1.6 to 3.2 eV too high.", "Energies are from the Fermi level, and states are counted down to −12 eV, or −17 for Zn 3d, Sn 5s and Sn 5p. A shell may have gaps between its marks, so its centre is a mean and needn't be a level. Weight in a distant band can pull a mark far out, and the centre too.", "Densities of states are of both spins, and are converged to about 5%, except beside narrow peaks and in dips. Those at the Fermi level are averaged over about 0.1 eV, so beside a steep edge they take in its tail.", "The rest of the states lies in shells that aren't named, such as most elements' outer s, or in no orbital, as between the atoms. Most metals' empty p shells aren't projected on, so their neighbours' counts and shares take in part of that weight.", "The empty d shell of Ca is projected on for the shares, and not for the counts.", "The d shell of Ca is wide enough to take in part of the neighbours' states, so its weight at the Fermi level can be too high.", "These states are calculated without spin–orbit coupling, which would split Sn 5p."], "structure": {"cell": {"a": 4.381, "c": 10.674}, "sites": [["Ca", "2g", 0, 0.5, 0.2508], ["Rh", "1a", 0, 0, 0], ["Rh", "1b", 0.5, 0.5, 0], ["Rh", "2g", 0, 0.5, 0.6272], ["Zn", "1c", 0.5, 0.5, 0.5], ["Sn", "1d", 0, 0, 0.5], ["Sn", "2g", 0, 0.5, 0.8686]], "relaxed_in": "r²SCAN", "starting_structure": "a calculated one from the Alexandria database"}, "values": {"filled_shells": {"Rh 4d": {"electrons_per_atom": 8.6, "centre_eV": -2.36, "lower_mark_eV": -4.0, "upper_mark_eV": -1.2}, "Zn 3d": {"electrons_per_atom": 10.0, "centre_eV": -7.17, "lower_mark_eV": -7.3, "upper_mark_eV": -7.0}, "Sn 5s": {"electrons_per_atom": 1.5, "centre_eV": -8.0, "lower_mark_eV": -9.1, "upper_mark_eV": -3.7}, "Sn 5p": {"electrons_per_atom": 2.9, "centre_eV": -3.18, "lower_mark_eV": -4.9, "upper_mark_eV": -0.7}}, "states_at_the_fermi_level_per_eV_per_atom": 0.43, "mean_states_per_eV_per_atom_in_ranges_from_the_fermi_level": {"−1.5 to 0 eV": 0.57, "−0.3 to 0 eV": 0.41, "0 to 0.3 eV": 0.45, "0 to 1.5 eV": 0.51}, "shares_at_the_fermi_level_percent": {"Rh 4d": 39, "Sn 5p": 29, "Ca 3d": 14, "Sn 5s": 4, "the rest": 14}, "states_at_the_fermi_level_per_eV_per_atom_of_its_element": {"Ca 3d": 0.3, "Rh 4d": 0.42, "Zn 3d": 0.011, "Sn 5s": 0.061, "Sn 5p": 0.41}}, "ground_state": {"method": "r²SCAN", "program": "our DFT code", "energy_above_hull_meV_per_atom": 35, "magnetic_order": "none"}, "notes_on_the_results": {"notes": ["Within 1.5 eV of the Fermi level the density of states, per eV and atom and averaged over about 0.1 eV, is highest (1.29) at −1.45 eV. Within 1.5 eV of the Fermi level it is lowest (0.35) at −0.50 eV."]}, "run_times": {"this_property": ["Our DFT code, r²SCAN single point with density of states, 2 runs (10 atoms, 256 k-points, 1,350-point k-mesh for the density of states): 33 to 56 s each on 16 vCPUs.", "Of these, the runs added for the analysis of the shells (methods run: r²SCAN) used 15 vCPU-minutes.", "Of these, the runs added for the analysis of the Fermi level (methods run: r²SCAN) used 8.8 vCPU-minutes.", "A calculation may also rest on runs that weren't added for it."]}}